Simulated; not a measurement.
{"formula": "NiIrPt6", "space_group": "I4/mmm", "property": "relaxed structure and formation energy", "method": {"name": "r²SCAN", "program": "dft", "known_error": "On magnetic metals in our tests, it missed measured formation enthalpies by 0.08 eV per atom and volumes by 2% on average. Its competing phases and elements may have used any of our builds. Put on one zero, their energies agreed within 0.13 meV per atom in nine of ten, but about one magnetic run in fifty ended in another state."}, "notes": ["A learned potential took the relaxation's first steps, and DFT finished it. No distortion of lower symmetry was looked for, except any that an order of spins or orbitals brings, so the crystal may be unstable against one.", "The values with spin–orbit coupling rest on a further run, with no atom moved and the spins started along c. All the others leave it out.", "The hull is built from a list of measured and predicted phases of these elements, in the same method. Most of those were relaxed by a learned potential and then loosely by DFT, which in a few left the potential's cell as it was.", "In our tests the cohesive energies of 22 transition metals missed by 0.4 eV per atom on average, and a compound carries its elements' errors in proportion.", "The states at the Fermi level are averaged over about 0.1 eV.", "A label such as Pt1 counts that element's sites, in the structure's order.", "The formation energy is relative to ferromagnetic fcc Ni, fcc Ir and fcc Pt.", "Our list of phases has no other structure of this formula, so none was compared.", "r²SCAN can give a metal moments that are too large, or that the real one lacks, and can choose the wrong order."], "structure": {"cell": {"a": 3.867, "c": 15.699}, "sites": [["Ni", "2a", 0, 0, 0], ["Ir", "2b", 0, 0, 0.5], ["Pt", "4e", 0, 0, 0.2517], ["Pt", "8g", 0, 0.5, 0.1185]], "relaxed_in": "r²SCAN", "before_relaxation": {"source": "a calculated one from the Alexandria database", "space_group": "I4/mmm", "cell": {"a": 3.9, "c": 15.838}, "sites": [["Ni", "2a", 0, 0, 0], ["Ir", "2b", 0, 0, 0.5], ["Pt", "4e", 0, 0, 0.2519], ["Pt", "8g", 0, 0.5, 0.1185]]}}, "values": {"formation_energy_eV_per_atom": -0.019, "energy_above_hull_meV_per_atom": 34, "cohesive_energy_eV_per_atom": 5.75, "band_gap_eV": 0.0, "states_at_fermi_level_per_eV_per_atom": 1.13, "unenhanced_sommerfeld_coefficient_mJ_per_K2_per_mol_of_atoms": 2.65, "density_g_per_cm3": 20.11, "volume_Å3_per_atom": 14.67, "magnetic_order": "ferromagnetic", "kind_of_order_is_decided_in_this_method": true, "net_moment_μB_per_formula_unit": 2.27, "formation_energy_with_spin_orbit_eV_per_atom": -0.01, "band_gap_with_spin_orbit_eV": 0.0, "states_at_fermi_level_with_spin_orbit_per_eV_per_atom": 1.2, "dimensions_of_bonding": 3, "is_polar": false, "nearest_neighbours_Å": {"Ir–Pt": 2.68, "Ni–Pt": 2.68, "Pt–Pt": 2.73}, "neighbours": {"Ni": "8 Pt at 2.68 Å and 4 Ir at 2.73 Å [cuboctahedron]", "Ir": "8 Pt at 2.68 Å and 4 Ni at 2.73 Å [cuboctahedron]", "Pt1": "12 Pt (4 at 2.73, 4 at 2.81 and 4 at 2.85 Å) [cuboctahedron]", "Pt2": "2 Ni at 2.68 Å, 2 Ir at 2.68 Å and 8 Pt (4 at 2.73, 2 at 2.81 and 2 at 2.85 Å) [cuboctahedron]"}, "shortest_distances_of_other_pairs_Å": {"Ni–Ni": 3.87, "Ir–Ir": 3.87}, "lowest_mixture_of_other_formulas": [{"formula": "NiPt5", "space_group": "Cmmm", "share_of_atoms": 0.75, "formation_energy_eV_per_atom": -0.07, "structure_is_from": "Alexandria"}, {"formula": "Ir", "share_of_atoms": 0.125}, {"formula": "Pt", "share_of_atoms": 0.125}], "energy_above_that_mixture_meV_per_atom": 34}, "run_times": {"relaxation_and_ground_state": ["The learned potential PET-OMat, first guess at the structure, which DFT may not use (8 atoms): 9 s on 4 vCPUs (AMD EPYC).", "r²SCAN single point, 8 runs: from 8 s (8 atoms, 400 k-points, light settings) to 25 s (8 atoms, 800 k-points, spin-polarised) on 4 vCPUs (AMD EPYC), summing to 2.1 min.", "r²SCAN single point, 4 runs (spin-polarised): from 20 s (16 atoms, 200 k-points, light settings) to 77 s (16 atoms, 400 k-points) on 16 vCPUs (AMD EPYC), summing to 2.5 min.", "r²SCAN relaxation, 3 runs (spin-polarised): from 9 s (8 atoms, 400 k-points, 4 steps) to 65 s (16 atoms, 400 k-points, 4 steps) on 16 vCPUs (AMD EPYC), summing to 2.0 min.", "r²SCAN single point with band energies (8 atoms, 800 k-points, bands at 172 k-points, spin-polarised): 21 s on 16 vCPUs (AMD EPYC).", "r²SCAN single point with density of states (8 atoms, 144 k-points, 1,152-point k-mesh for the density of states, spin-polarised): 25 s on 4 vCPUs (AMD EPYC).", "r²SCAN+SOC single point with density of states (8 atoms, 144 k-points, 1,152-point k-mesh for the density of states): 25 s on 16 vCPUs (AMD EPYC).", "Together these used 95 vCPU-minutes."]}}